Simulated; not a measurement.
{"material": "amorphous Ga₀.₆Al₀.₄O₁.₀₉N₀.₂₇ on Si", "family": "amorphous insulators on silicon, germanium and other cubic channels", "design": {"channel": "Si", "host": "Ga", "guest": "Al", "share": 0.4, "nitrogen": 0.2}, "what": "one periodic stack of amorphous Ga₀.₆Al₀.₄O₁.₀₉N₀.₂₇ and Si(001), with two interfaces", "formula": "Al24Ga36N20O76Si88", "method": "A stack is periodic, with two abrupt interfaces on Si(001), and has no native oxide, interlayer, hydrogen or fixed charge. The insulator has just enough extra anions to take the electrons of the faces' cut bonds. The insulator was melted and quenched between the faces by the learned potential PET-MAD, with every mass set to 25 u, under restraints that keep the channel whole, its back bonds free of anions, the anions apart and the film unpolarised. Then r²SCAN relaxed it for up to about eight steps at one k-point, with the channel's inner planes held, and lined up the two sides by the potentials at their atoms. The insulator's edges are medians over 6 cells of the glass alone, which PET-MAD quenched and r²SCAN relaxed. They are from PBE0 with 1/ε∞ of exact exchange, in one snapshot of PET-MAD's zero-point and 300 K vibrations. The channel's edges are HSE06's at r²SCAN's lattice, with the valence edge raised as spin–orbit coupling raises r²SCAN's. The code is our DFT code, but for the channel's lattice and spin–orbit shift and the glass's ε∞, which are VASP's.", "check_against_measurements": {"summary": "This method failed its check, against internal photoemission from one group on 12 channels and photoemission from seven groups on silicon. Between channels, a change in the insulator's conduction edge over the channel's valence edge was 0.68 eV off (root mean square), where 0.5 was allowed and predicting no change gives 0.70. A change of insulator was 0.69 eV off for electrons, against 0.64, and 0.87 for holes, against 0.92. Without silica, both were about twice as far off as predicting no change. Against internal photoemission, the conduction edges of insulators other than silica lay 0.5 eV too low on silicon, on average, and 0.5 eV too high on germanium. Barriers for holes were 0.7 eV too high on average, and Al₂O₃'s and HfO₂'s on silicon 0.9 to 2.3 eV too high. Nine of the alloy channels weren't compared, SiGe among them. The channel's gap, which the barrier for electrons subtracts, is unchecked, as are the density, the permittivity and the bonds.", "properties": {}}, "caveats": ["The potential feels no long-range field, and it sets where the ions near the interface end up, and so the interface's dipole. Melting eight pairs again in r²SCAN moved their mean barriers by up to 0.7 eV, and the standard errors leave that out.", "A stack has a gap if r²SCAN gives it over 0.3 eV at its one k-point. The others are averaged in, and the mean is unsound if they are the majority.", "By our own rule, a cell is partly crystallised if its cations' strongest Bragg peak is over half a perfect crystal's. Glassy ones have 0.15 to 0.4 of it, and some lie between.", "The hybrid's gaps of these glasses can miss those of real films by about 2 eV either way. Silica's is 9.9 eV against a measured 8.9 (Afanas'ev and Stesmans, 2000)."], "this_stack": {"electron_barrier_ev": null, "hole_barrier_ev": null, "r2scan_gap_at_one_k_point_ev": 0.079}, "mean_of_all_stacks": {"electron_barrier_ev": null, "hole_barrier_ev": null, "percent_with_a_gap": 10.0}, "partly_crystallised": false, "strongest_bragg_peak_of_the_cations": 0.218, "mean_atom_of_the_channel_faces": {"bonds_to_insulator_anions": 2.062, "bonds_to_insulator_cations": 0.062, "bonds_along_the_face": 0.0, "share_with_under_four_bonds": 0.0}, "largest_force_left_ev_angstrom": 0.162, "quench_ps": 14.4, "structure_from_learned_potential": {"lattice_angstrom": [[10.88, 0.0, 0.0], [0.0, 10.88, 0.0], [0.0, 0.0, 32.018]], "sites_fractional": [["Si", 0.9749, 0.9831, 0.424], ["Si", 0.2575, 0.2814, 0.4275], ["Si", 0.9811, 0.4913, 0.4211], ["Si", 0.2975, 0.7579, 0.4288], ["Si", 0.4858, 0.9878, 0.4239], ["Si", 0.777, 0.2864, 0.4305], ["Si", 0.486, 0.4685, 0.418], ["Si", 0.7793, 0.7633, 0.4296], ["Si", 0.1233, 0.3801, 0.3807], ["Si", 0.3673, 0.1288, 0.3849], ["Si", 0.1324, 0.8678, 0.3887], ["Si", 0.3835, 0.6224, 0.3797], ["Si", 0.6333, 0.3651, 0.3808], ["Si", 0.8705, 0.1313, 0.3847], ["Si", 0.6304, 0.8721, 0.3857], ["Si", 0.8731, 0.6301, 0.3805], ["Si", 0.9998, 0.2491, 0.3404], ["Si", 0.2471, 0.9984, 0.3423], ["Si", 0.0052, 0.753, 0.3411], ["Si", 0.2501, 0.5026, 0.339], ["Si", 0.4982, 0.2452, 0.3403], ["Si", 0.7491, 0.0016, 0.3415], ["Si", 0.5068, 0.7526, 0.3399], ["Si", 0.7493, 0.5014, 0.3395], ["Si", 0.125, 0.125, 0.2973], ["Si", 0.375, 0.375, 0.2973], ["Si", 0.125, 0.625, 0.2973], ["Si", 0.375, 0.875, 0.2973], ["Si", 0.625, 0.125, 0.2973], ["Si", 0.875, 0.375, 0.2973], ["Si", 0.625, 0.625, 0.2973], ["Si", 0.875, 0.875, 0.2973], ["Si", 0.0, 0.0, 0.2548], ["Si", 0.25, 0.25, 0.2548], ["Si", 0.0, 0.5, 0.2548], ["Si", 0.25, 0.75, 0.2548], ["Si", 0.5, 0.0, 0.2548], ["Si", 0.75, 0.25, 0.2548], ["Si", 0.5, 0.5, 0.2548], ["Si", 0.75, 0.75, 0.2548], ["Si", 0.125, 0.375, 0.2124], ["Si", 0.375, 0.125, 0.2124], ["Si", 0.125, 0.875, 0.2124], ["Si", 0.375, 0.625, 0.2124], ["Si", 0.625, 0.375, 0.2124], ["Si", 0.875, 0.125, 0.2124], ["Si", 0.625, 0.875, 0.2124], ["Si", 0.875, 0.625, 0.2124], ["Si", 0.0, 0.25, 0.1699], ["Si", 0.25, 0.0, 0.1699], ["Si", 0.0, 0.75, 0.1699], ["Si", 0.25, 0.5, 0.1699], ["Si", 0.5, 0.25, 0.1699], ["Si", 0.75, 0.0, 0.1699], ["Si", 0.5, 0.75, 0.1699], ["Si", 0.75, 0.5, 0.1699], ["Si", 0.125, 0.125, 0.1274], ["Si", 0.375, 0.375, 0.1274], ["Si", 0.125, 0.625, 0.1274], ["Si", 0.375, 0.875, 0.1274], ["Si", 0.625, 0.125, 0.1274], ["Si", 0.875, 0.375, 0.1274], ["Si", 0.625, 0.625, 0.1274], ["Si", 0.875, 0.875, 0.1274], ["Si", 0.9998, 0.9973, 0.0872], ["Si", 0.2541, 0.2485, 0.0853], ["Si", 0.0008, 0.502, 0.0832], ["Si", 0.2503, 0.7503, 0.0817], ["Si", 0.502, 0.9991, 0.0804], ["Si", 0.7492, 0.2481, 0.0849], ["Si", 0.5046, 0.4997, 0.0824], ["Si", 0.7473, 0.748, 0.0809], ["Si", 0.1354, 0.3773, 0.0432], ["Si", 0.3668, 0.1239, 0.0388], ["Si", 0.1171, 0.8815, 0.0413], ["Si", 0.379, 0.6231, 0.0378], ["Si", 0.6348, 0.3721, 0.0389], ["Si", 0.8762, 0.1189, 0.0468], ["Si", 0.6351, 0.8818, 0.0339], ["Si", 0.8694, 0.6131, 0.0371], ["Si", 0.0103, 0.2399, 0.0077], ["Si", 0.1998, 0.0393, 0.9964], ["Si", 0.9785, 0.7638, 0.0003], ["Si", 0.276, 0.4702, 0.9938], ["Si", 0.485, 0.2653, 0.9997], ["Si", 0.7717, 0.9605, 0.9745], ["Si", 0.5094, 0.7398, 0.9926], ["Si", 0.8026, 0.4375, 0.9905], ["O", 0.6051, 0.6428, 0.9702], ["Ga", 0.4225, 0.581, 0.4954], ["O", 0.489, 0.6535, 0.607], ["O", 0.4076, 0.865, 0.7334], ["Ga", 0.2487, 0.481, 0.8074], ["Al", 0.6295, 0.2723, 0.6027], ["O", 0.7143, 0.2492, 0.4769], ["O", 0.3467, 0.3196, 0.6803], ["O", 0.0525, 0.681, 0.9671], ["Ga", 0.1441, 0.1258, 0.5914], ["O", 0.0024, 0.2532, 0.8992], ["Ga", 0.3567, 0.1059, 0.7727], ["O", 0.9358, 0.687, 0.5912], ["O", 0.5162, 0.6364, 0.6934], ["O", 0.231, 0.4981, 0.9429], ["Ga", 0.5708, 0.1763, 0.4991], ["N", 0.7591, 0.4337, 0.9365], ["Al", 0.0129, 0.3092, 0.8456], ["Al", 0.837, 0.8211, 0.5922], ["Ga", 0.5572, 0.5072, 0.8355], ["O", 0.1987, 0.2797, 0.5702], ["Al", 0.7493, 0.9999, 0.794], ["N", 0.6511, 0.92, 0.8361], ["O", 0.2428, 0.9751, 0.9537], ["Ga", 0.5364, 0.7905, 0.5669], ["O", 0.3588, 0.4828, 0.7571], ["Al", 0.3095, 0.8563, 0.9264], ["N", 0.8085, 0.4949, 0.5416], ["O", 0.9889, 0.5791, 0.8868], ["O", 0.3607, 0.8127, 0.8182], ["Al", 0.8384, 0.4964, 0.8862], ["Al", 0.1211, 0.1875, 0.7793], ["Ga", 0.6076, 0.2569, 0.7628], ["O", 0.0916, 0.8063, 0.5185], ["O", 0.1096, 0.8045, 0.7466], ["N", 0.025, 0.1328, 0.6316], ["Al", 0.8741, 0.154, 0.9125], ["Al", 0.0193, 0.0078, 0.8458], ["N", 0.7683, 0.5486, 0.6572], ["O", 0.1752, 0.6404, 0.8138], ["O", 0.5293, 0.4102, 0.9056], ["O", 0.8821, 0.7083, 0.8085], ["N", 0.8826, 0.391, 0.4445], ["Ga", 0.9201, 0.2638, 0.6366], ["Al", 0.2865, 0.3695, 0.7262], ["Ga", 0.6243, 0.5462, 0.9268], ["O", 0.6044, 0.3431, 0.8151], ["O", 0.4208, 0.7893, 0.9567], ["O", 0.4154, 0.8759, 0.6474], ["Al", 0.1416, 0.1782, 0.9189], ["N", 0.6035, 0.3827, 0.7197], ["Ga", 0.1135, 0.4965, 0.6614], ["O", 0.153, 0.0514, 0.8788], ["O", 0.0809, 0.5162, 0.5449], ["O", 0.8889, 0.4817, 0.728], ["O", 0.9543, 0.2899, 0.5214], ["O", 0.8417, 0.8793, 0.6442], ["N", 0.1045, 0.1549, 0.9749], ["Ga", 0.5362, 0.9992, 0.639], ["Al", 0.7412, 0.2663, 0.8332], ["O", 0.5637, 0.4057, 0.6277], ["Ga", 0.9561, 0.4659, 0.5029], ["O", 0.705, 0.747, 0.5724], ["Ga", 0.0315, 0.6924, 0.8435], ["Ga", 0.3071, 0.6786, 0.8543], ["O", 0.5412, 0.5144, 0.4622], ["Al", 0.1214, 0.4133, 0.585], ["O", 0.23, 0.4886, 0.6187], ["O", 0.0369, 0.5574, 0.4628], ["N", 0.3745, 0.5118, 0.8504], ["N", 0.1012, 0.3858, 0.8018], ["Ga", 0.353, 0.3976, 0.9011], ["O", 0.1403, 0.4331, 0.7137], ["O", 0.0027, 0.0501, 0.4707], ["Ga", 0.0024, 0.9484, 0.5222], ["O", 0.3773, 0.3729, 0.434], ["O", 0.5531, 0.0477, 0.4646], ["Ga", 0.4032, 0.0283, 0.5577], ["Al", 0.8832, 0.6216, 0.6958], ["Al", 0.8655, 0.1641, 0.7319], ["O", 0.9177, 0.3398, 0.984], ["Ga", 0.5227, 0.5411, 0.7441], ["O", 0.105, 0.0776, 0.5375], ["O", 0.0061, 0.2373, 0.7423], ["N", 0.6988, 0.8839, 0.7549], ["O", 0.3609, 0.4707, 0.5383], ["Al", 0.314, 0.093, 0.8742], ["O", 0.2668, 0.2445, 0.7603], ["O", 0.8864, 0.8618, 0.9767], ["O", 0.8265, 0.0965, 0.9606], ["O", 0.3853, 0.3701, 0.9808], ["O", 0.2676, 0.7087, 0.6764], ["Ga", 0.2581, 0.8542, 0.6226], ["O", 0.8736, 0.7654, 0.7192], ["Ga", 0.079, 0.682, 0.561], ["Ga", 0.5064, 0.3099, 0.6742], ["N", 0.281, 0.2461, 0.8948], ["N", 0.2966, 0.6836, 0.4758], ["N", 0.1991, 0.2648, 0.4769], ["O", 0.4127, 0.1726, 0.5268], ["Ga", 0.7861, 0.3145, 0.5363], ["O", 0.6308, 0.9516, 0.6823], ["O", 0.9091, 0.9726, 0.7948], ["O", 0.3831, 0.8826, 0.4352], ["Al", 0.7625, 0.4128, 0.6982], ["O", 0.5603, 0.2124, 0.9597], ["Al", 0.4106, 0.7657, 0.6902], ["O", 0.8941, 0.0168, 0.8811], ["Ga", 0.5957, 0.5729, 0.6443], ["O", 0.8801, 0.9331, 0.5574], ["Ga", 0.8641, 0.525, 0.6019], ["O", 0.2025, 0.0302, 0.776], ["O", 0.4065, 0.0821, 0.8265], ["O", 0.5397, 0.666, 0.5259], ["O", 0.5529, 0.9675, 0.5829], ["O", 0.7901, 0.2834, 0.5993], ["O", 0.0336, 0.639, 0.6768], ["N", 0.9955, 0.4188, 0.6239], ["O", 0.079, 0.8567, 0.8285], ["O", 0.8782, 0.8757, 0.438], ["N", 0.2174, 0.7364, 0.8983], ["O", 0.4054, 0.8783, 0.5321], ["Al", 0.1278, 0.621, 0.9258], ["Ga", 0.7081, 0.6331, 0.5237], ["Ga", 0.2147, 0.8594, 0.7907], ["Ga", 0.7144, 0.997, 0.8858], ["O", 0.1138, 0.8836, 0.6562], ["O", 0.5026, 0.1198, 0.7437], ["Ga", 0.9761, 0.9892, 0.6554], ["O", 0.6274, 0.2486, 0.5482], ["O", 0.6918, 0.5704, 0.8719], ["O", 0.2774, 0.0181, 0.5972], ["Ga", 0.3001, 0.3089, 0.5231], ["Al", 0.7795, 0.8935, 0.7002], ["Ga", 0.9511, 0.8225, 0.7715], ["Al", 0.6407, 0.2926, 0.9225], ["Ga", 0.6962, 0.7505, 0.7987], ["O", 0.0247, 0.1613, 0.8222], ["O", 0.8605, 0.3787, 0.8453], ["Ga", 0.5506, 0.9485, 0.7357], ["O", 0.5504, 0.1726, 0.6382], ["O", 0.822, 0.2645, 0.6876], ["N", 0.5974, 0.6123, 0.7899], ["Ga", 0.3428, 0.5798, 0.5885], ["N", 0.2429, 0.7262, 0.5789], ["O", 0.7539, 0.7022, 0.4744], ["O", 0.887, 0.0207, 0.7065], ["Al", 0.1272, 0.7629, 0.6938], ["Ga", 0.477, 0.925, 0.8421], ["N", 0.722, 0.1889, 0.8844], ["Al", 0.0638, 0.1867, 0.4983], ["O", 0.3941, 0.956, 0.8911], ["Ga", 0.267, 0.7865, 0.5209], ["Al", 0.0207, 0.4018, 0.7507], ["N", 0.7542, 0.1712, 0.779], ["O", 0.6842, 0.9229, 0.9349]]}, "structure_after_r2scan": {"lattice_angstrom": [[10.88, 0.0, 0.0], [0.0, 10.88, 0.0], [0.0, 0.0, 32.018]], "sites_fractional": [["Si", 0.9697, 0.9826, 0.4235], ["Si", 0.2558, 0.2821, 0.4279], ["Si", 0.9789, 0.4942, 0.4218], ["Si", 0.2925, 0.7605, 0.4285], ["Si", 0.4807, 0.9884, 0.4254], ["Si", 0.775, 0.2879, 0.4305], ["Si", 0.4836, 0.4688, 0.4198], ["Si", 0.7743, 0.7663, 0.4297], ["Si", 0.1221, 0.3829, 0.382], ["Si", 0.3655, 0.1298, 0.3858], ["Si", 0.1293, 0.8691, 0.389], ["Si", 0.3809, 0.6227, 0.3809], ["Si", 0.6308, 0.3681, 0.3816], ["Si", 0.8679, 0.1327, 0.3848], ["Si", 0.6265, 0.8748, 0.3868], ["Si", 0.8699, 0.6315, 0.3814], ["Si", 0.0002, 0.2501, 0.3406], ["Si", 0.2468, 0.9985, 0.3423], ["Si", 0.0033, 0.7525, 0.3411], ["Si", 0.2497, 0.5022, 0.3391], ["Si", 0.4975, 0.2455, 0.3407], ["Si", 0.7476, 0.0009, 0.3414], ["Si", 0.506, 0.7519, 0.3403], ["Si", 0.7488, 0.5019, 0.3395], ["Si", 0.125, 0.125, 0.2973], ["Si", 0.375, 0.375, 0.2973], ["Si", 0.125, 0.625, 0.2973], ["Si", 0.375, 0.875, 0.2973], ["Si", 0.625, 0.125, 0.2973], ["Si", 0.875, 0.375, 0.2973], ["Si", 0.625, 0.625, 0.2973], ["Si", 0.875, 0.875, 0.2973], ["Si", 0.0, 0.0, 0.2548], ["Si", 0.25, 0.25, 0.2548], ["Si", 0.0, 0.5, 0.2548], ["Si", 0.25, 0.75, 0.2548], ["Si", 0.5, 0.0, 0.2548], ["Si", 0.75, 0.25, 0.2548], ["Si", 0.5, 0.5, 0.2548], ["Si", 0.75, 0.75, 0.2548], ["Si", 0.125, 0.375, 0.2124], ["Si", 0.375, 0.125, 0.2124], ["Si", 0.125, 0.875, 0.2124], ["Si", 0.375, 0.625, 0.2124], ["Si", 0.625, 0.375, 0.2124], ["Si", 0.875, 0.125, 0.2124], ["Si", 0.625, 0.875, 0.2124], ["Si", 0.875, 0.625, 0.2124], ["Si", 0.0, 0.25, 0.1699], ["Si", 0.25, 0.0, 0.1699], ["Si", 0.0, 0.75, 0.1699], ["Si", 0.25, 0.5, 0.1699], ["Si", 0.5, 0.25, 0.1699], ["Si", 0.75, 0.0, 0.1699], ["Si", 0.5, 0.75, 0.1699], ["Si", 0.75, 0.5, 0.1699], ["Si", 0.125, 0.125, 0.1274], ["Si", 0.375, 0.375, 0.1274], ["Si", 0.125, 0.625, 0.1274], ["Si", 0.375, 0.875, 0.1274], ["Si", 0.625, 0.125, 0.1274], ["Si", 0.875, 0.375, 0.1274], ["Si", 0.625, 0.625, 0.1274], ["Si", 0.875, 0.875, 0.1274], ["Si", 0.0026, 0.992, 0.0874], ["Si", 0.2544, 0.2487, 0.0856], ["Si", 0.0004, 0.5025, 0.0842], ["Si", 0.2502, 0.7504, 0.0822], ["Si", 0.5021, 0.9983, 0.0811], ["Si", 0.7457, 0.2503, 0.0859], ["Si", 0.5035, 0.501, 0.0828], ["Si", 0.7475, 0.7473, 0.0814], ["Si", 0.137, 0.3823, 0.0445], ["Si", 0.3661, 0.1212, 0.0398], ["Si", 0.1191, 0.8792, 0.0406], ["Si", 0.3787, 0.626, 0.0382], ["Si", 0.633, 0.3731, 0.0397], ["Si", 0.8887, 0.1323, 0.0516], ["Si", 0.6369, 0.8826, 0.0349], ["Si", 0.8681, 0.6112, 0.0383], ["Si", 0.014, 0.2471, 0.0091], ["Si", 0.2, 0.041, 0.9975], ["Si", 0.9782, 0.7595, 0.002], ["Si", 0.2773, 0.4715, 0.9957], ["Si", 0.4839, 0.2631, 0.0024], ["Si", 0.7686, 0.9531, 0.9756], ["Si", 0.5112, 0.7428, 0.995], ["Si", 0.7988, 0.4387, 0.9924], ["O", 0.6033, 0.6445, 0.9716], ["Ga", 0.4136, 0.5828, 0.4951], ["O", 0.4765, 0.6614, 0.6083], ["O", 0.4001, 0.8683, 0.734], ["Ga", 0.2421, 0.4797, 0.8081], ["Al", 0.6196, 0.2762, 0.6025], ["O", 0.7093, 0.2525, 0.4773], ["O", 0.3394, 0.3262, 0.6803], ["O", 0.0532, 0.6761, 0.9692], ["Ga", 0.1333, 0.1324, 0.5902], ["O", 0.9964, 0.2509, 0.9019], ["Ga", 0.3446, 0.1047, 0.7708], ["O", 0.9259, 0.6895, 0.5919], ["O", 0.5109, 0.6423, 0.6938], ["O", 0.231, 0.4965, 0.9448], ["Ga", 0.563, 0.183, 0.4983], ["N", 0.754, 0.436, 0.9386], ["Al", 0.0064, 0.3081, 0.848], ["Al", 0.8272, 0.8233, 0.5916], ["Ga", 0.5493, 0.5098, 0.8353], ["O", 0.1904, 0.2854, 0.5704], ["Al", 0.7418, 0.0038, 0.7944], ["N", 0.6431, 0.9243, 0.8364], ["O", 0.2434, 0.9806, 0.9542], ["Ga", 0.5275, 0.7944, 0.566], ["O", 0.3513, 0.4798, 0.7587], ["Al", 0.3156, 0.8621, 0.9278], ["N", 0.7983, 0.4971, 0.5419], ["O", 0.9824, 0.583, 0.8876], ["O", 0.3488, 0.816, 0.8188], ["Al", 0.8323, 0.4981, 0.8876], ["Al", 0.1103, 0.1926, 0.7808], ["Ga", 0.5989, 0.261, 0.7637], ["O", 0.082, 0.8112, 0.5185], ["O", 0.0955, 0.8073, 0.7476], ["N", 0.0179, 0.1361, 0.6322], ["Al", 0.8696, 0.1496, 0.9156], ["Al", 0.0122, 0.0062, 0.8469], ["N", 0.7593, 0.5503, 0.6571], ["O", 0.1663, 0.6372, 0.8168], ["O", 0.5207, 0.4098, 0.9105], ["O", 0.8722, 0.7098, 0.8071], ["N", 0.8821, 0.3911, 0.4461], ["Ga", 0.9121, 0.2672, 0.636], ["Al", 0.2774, 0.3713, 0.726], ["Ga", 0.6175, 0.5461, 0.9282], ["O", 0.5992, 0.3456, 0.8173], ["O", 0.4265, 0.8054, 0.9605], ["O", 0.3966, 0.881, 0.6488], ["Al", 0.138, 0.177, 0.9204], ["N", 0.5951, 0.3869, 0.7207], ["Ga", 0.1076, 0.5021, 0.6621], ["O", 0.1467, 0.053, 0.8799], ["O", 0.0677, 0.5208, 0.5458], ["O", 0.8787, 0.4853, 0.7285], ["O", 0.9466, 0.2927, 0.5233], ["O", 0.8335, 0.8831, 0.6437], ["N", 0.1044, 0.157, 0.9771], ["Ga", 0.5205, 0.0026, 0.6388], ["Al", 0.7349, 0.2662, 0.8347], ["O", 0.5555, 0.4096, 0.628], ["Ga", 0.9458, 0.468, 0.5021], ["O", 0.6951, 0.7501, 0.5723], ["Ga", 0.0163, 0.69, 0.8412], ["Ga", 0.3007, 0.6815, 0.8548], ["O", 0.5379, 0.5153, 0.4646], ["Al", 0.1133, 0.4187, 0.585], ["O", 0.2217, 0.494, 0.619], ["O", 0.0296, 0.563, 0.464], ["N", 0.3685, 0.5116, 0.8515], ["N", 0.0941, 0.3824, 0.8033], ["Ga", 0.3472, 0.3992, 0.9011], ["O", 0.1309, 0.4359, 0.7148], ["O", 0.9949, 0.0539, 0.47], ["Ga", 0.9914, 0.953, 0.5202], ["O", 0.3773, 0.371, 0.4382], ["O", 0.5425, 0.047, 0.4677], ["Ga", 0.3947, 0.0331, 0.5554], ["Al", 0.873, 0.6239, 0.6947], ["Al", 0.8562, 0.1676, 0.7314], ["O", 0.9145, 0.3412, 0.9862], ["Ga", 0.5132, 0.544, 0.7435], ["O", 0.0925, 0.0823, 0.5372], ["O", 0.9948, 0.2405, 0.7439], ["N", 0.6912, 0.8901, 0.7549], ["O", 0.3495, 0.4755, 0.5387], ["Al", 0.3066, 0.0955, 0.8736], ["O", 0.2554, 0.2446, 0.7596], ["O", 0.8832, 0.8551, 0.9788], ["O", 0.8268, 0.0904, 0.965], ["O", 0.3837, 0.3683, 0.9852], ["O", 0.2595, 0.6975, 0.683], ["Ga", 0.2473, 0.8647, 0.6193], ["O", 0.8575, 0.7672, 0.7181], ["Ga", 0.0669, 0.6866, 0.5601], ["Ga", 0.4989, 0.313, 0.6744], ["N", 0.2758, 0.2474, 0.8964], ["N", 0.2883, 0.6844, 0.4756], ["N", 0.1906, 0.2668, 0.4768], ["O", 0.4049, 0.1799, 0.5267], ["Ga", 0.7771, 0.3175, 0.5356], ["O", 0.619, 0.9491, 0.6809], ["O", 0.9008, 0.9702, 0.7972], ["O", 0.3773, 0.8843, 0.4381], ["Al", 0.7529, 0.4156, 0.6978], ["O", 0.5594, 0.2104, 0.9625], ["Al", 0.3993, 0.7673, 0.6907], ["O", 0.8888, 0.0144, 0.8836], ["Ga", 0.5867, 0.5782, 0.6435], ["O", 0.8772, 0.9364, 0.5587], ["Ga", 0.8558, 0.5262, 0.6013], ["O", 0.1887, 0.0332, 0.7781], ["O", 0.3952, 0.0867, 0.8255], ["O", 0.5288, 0.6664, 0.527], ["O", 0.5403, 0.9702, 0.5831], ["O", 0.7804, 0.2894, 0.6], ["O", 0.0246, 0.642, 0.6782], ["N", 0.9884, 0.4227, 0.6249], ["O", 0.0734, 0.8547, 0.8326], ["O", 0.8748, 0.8768, 0.4407], ["N", 0.228, 0.7363, 0.9026], ["O", 0.3929, 0.8797, 0.533], ["Al", 0.1307, 0.6239, 0.9272], ["Ga", 0.6964, 0.6324, 0.5225], ["Ga", 0.2009, 0.8628, 0.7917], ["Ga", 0.7081, 0.9965, 0.886], ["O", 0.1085, 0.8846, 0.6568], ["O", 0.4954, 0.1231, 0.7444], ["Ga", 0.969, 0.9904, 0.6546], ["O", 0.6196, 0.2517, 0.5483], ["O", 0.6833, 0.5683, 0.8733], ["O", 0.2687, 0.0263, 0.5957], ["Ga", 0.2903, 0.3139, 0.5223], ["Al", 0.7689, 0.8975, 0.6983], ["Ga", 0.9339, 0.8254, 0.769], ["Al", 0.6353, 0.2933, 0.9247], ["Ga", 0.6828, 0.7552, 0.7971], ["O", 0.0154, 0.1615, 0.8242], ["O", 0.8544, 0.378, 0.8481], ["Ga", 0.5427, 0.9527, 0.7346], ["O", 0.5426, 0.1757, 0.6387], ["O", 0.8138, 0.2678, 0.6878], ["N", 0.5823, 0.6181, 0.7906], ["Ga", 0.3328, 0.5857, 0.5881], ["N", 0.2305, 0.7305, 0.5789], ["O", 0.7452, 0.7065, 0.4748], ["O", 0.8777, 0.0232, 0.7065], ["Al", 0.1214, 0.764, 0.6946], ["Ga", 0.4679, 0.9301, 0.8399], ["N", 0.7176, 0.1882, 0.887], ["Al", 0.0538, 0.1914, 0.4974], ["O", 0.3925, 0.9614, 0.8907], ["Ga", 0.2561, 0.788, 0.5199], ["Al", 0.0108, 0.4049, 0.7513], ["N", 0.7471, 0.1751, 0.7803], ["O", 0.6842, 0.9197, 0.9351]]}, "definitions": "The barrier for holes is the channel's valence edge less the insulator's, and that for electrons is the insulator's conduction edge less the channel's. By our own rule, the glass's valence edge passes over one filled level for every 20 anions, which in oxides usually puts it 0.2 to 0.7 eV under the highest, and with nitrogen can put it further. Its conduction edge passes over up to as many empty levels that are spread over fewer than ten atoms.", "notes_on_the_results": {"why_null": "Most of this design's stacks have no gap, so charge can cross their interfaces and pin the line-up. The mean barriers are left null, as are those of each stack with no gap."}, "run_times": ["r²SCAN and HSE06 on the channel's crystal in our DFT code (8 atoms): 26 s on 16 vCPUs (Intel Xeon).", "melt, quench and vibrations of the glass with PET-MAD, 6 runs (130 atoms): 3,123 to 5,122 s each on 4 vCPUs (AMD EPYC).", "r²SCAN relaxation of the glass in our DFT code, 6 runs (130 atoms): 196 to 687 s each on 16 vCPUs (AMD EPYC).", "levels of the glass in our DFT code, once with HSE06 and twice with dielectric-dependent PBE0, 6 runs (130 atoms): 336 to 909 s each on 16 vCPUs (AMD EPYC, Intel Xeon).", "melt and quench of the insulator on the channel with PET-MAD, 10 runs (244 atoms): 573 to 1,745 s each on 16 vCPUs (AMD EPYC, Intel Xeon).", "r²SCAN relaxation of the stack in our DFT code, 10 runs (244 atoms): 119 to 172 s each on 16 vCPUs (AMD EPYC, Intel Xeon)."]}